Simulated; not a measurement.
{"formula": "Li4SmY3S8", "space_group": "R-3m", "property": "relaxed structure and formation energy", "method": {"name": "r²SCAN", "program": "our DFT code", "known_error": "On compounds of trivalent lanthanides with 4f in the core in our tests, it missed measured volumes by 1.5% and five formation enthalpies by 0.1 eV per atom on average. Its competing phases and elements may have used any of our builds. Put on one zero, their energies agreed within 0.13 meV per atom in nine of ten, but about one magnetic run in fifty ended in another state."}, "notes": ["A learned potential took the relaxation's first steps, and DFT finished it. No distortion of lower symmetry was looked for, except any that an order of spins or orbitals brings, so the crystal may be unstable against one.", "The hull is built from a list of measured and predicted phases of these elements, in the same method. Most of those were relaxed by a learned potential and then loosely by DFT, which in a few left the potential's cell as it was.", "A label such as Li1 counts that element's sites, in the structure's order.", "Our list of phases has no other structure of this formula, so none was compared.", "Sm is calculated as trivalent, with its 4f electrons held in the core, so their moment and levels are left out. Its PAW file is pslibrary's, regenerated with an added f projector that was set by agreement with VASP.", "Holding 4f in the core leaves false steps in formation energy from one lanthanide to the next. The energy above the hull mostly cancels these steps. A frozen 4f shell overstates the lanthanides' contraction. In our r²SCAN tests against measured cells, insulators' volumes were typically 2% too large with Pr or Nd and 1 to 2% too small with Dy to Tm, against 0.5% too large with Y, La or Lu. Sm's empty 4f level may really lie below the conduction band, and narrow the gap.", "The gap in r²SCAN is usually too narrow, unless a real 4f level lies inside it."], "caution": "Some of these results are doubtful; see the notes after them.", "structure": {"cell": {"a": 7.863, "c": 18.549}, "sites": [["Li", "3a", 0, 0, 0], ["Li", "9e", 0.5, 0, 0], ["Sm", "3b", 0, 0, 0.5], ["Y", "9d", 0.5, 0, 0.5], ["S", "6c", 0, 0, 0.2497], ["S", "18h", 0.1643, 0.8357, 0.0829]], "relaxed_in": "r²SCAN", "before_relaxation": {"source": "a calculated one from the Alexandria database", "space_group": "R-3m", "cell": {"a": 7.877, "c": 18.572}, "sites": [["Li", "3a", 0, 0, 0], ["Li", "9e", 0.5, 0, 0], ["Sm", "3b", 0, 0, 0.5], ["Y", "9d", 0.5, 0, 0.5], ["S", "6c", 0, 0, 0.2501], ["S", "18h", 0.1644, 0.8356, 0.0826]]}}, "values": {"formation_energy_eV_per_atom": -2.11, "energy_above_hull_meV_per_atom": 2, "band_gap_eV": 2.31, "density_g_per_cm3": 3.52, "volume_Å3_per_atom": 20.69, "magnetic_order_without_4f_moments": "none", "dimensions_of_bonding": 3, "is_polar": false, "nearest_neighbours_Å": {"Li–S": 2.72, "Y–S": 2.74, "Sm–S": 2.78}, "neighbours": {"Li1": "6 S at 2.72 Å [LiS₆ octahedron]", "Li2": "6 S (2 at 2.75 and 4 at 2.76 Å) [LiS₆ octahedron]", "Sm": "6 S at 2.78 Å [SmS₆ octahedron]", "Y": "6 S at 2.74 Å [YS₆ octahedron]", "S1": "3 Y at 2.74 Å and 3 Li at 2.75 Å", "S2": "3 Li (1 at 2.72 and 2 at 2.76 Å), 2 Y at 2.74 Å and 1 Sm at 2.78 Å"}, "shortest_distances_of_other_pairs_Å": {"Li–Sm": 3.84, "Li–Y": 3.84, "Li–Li": 3.93, "Sm–Y": 3.93, "Y–Y": 3.93}, "lowest_mixture_of_other_formulas": [{"formula": "LiYS2", "space_group": "R-3m", "share_of_atoms": 0.75, "formation_energy_eV_per_atom": -2.123, "structure_is_from": "the Materials Project"}, {"formula": "LiSmS2", "space_group": "R-3m", "share_of_atoms": 0.25, "formation_energy_eV_per_atom": -2.078, "structure_is_from": "the Materials Project"}], "energy_above_that_mixture_meV_per_atom": 2}, "notes_on_the_results": {"notes": ["Through its 6 S, Li1 shares edges with 6 Li and 6 Y, and corners with 6 Sm. Through its 6 S, Li2 shares edges with 6 Li, 2 Sm and 4 Y, and corners with 6 Y. Through its 6 S, Sm shares edges with 6 Li and 6 Y, and corners with 6 Li. Through its 6 S, Y shares edges with 6 Li, 2 Sm and 4 Y, and corners with 6 Li.", "The formation energy is relative to bcc Li, rhombohedral Sm, hcp Y (ferromagnetic in r²SCAN, unlike the real metal; the moments lower that metal by about 40 meV per Y atom) and orthorhombic S₈.", "No moments survive from a start with parallel spins.", "Whether the band gap is direct is left open, since the calculated cell is nearly 4 copies of a smaller one, whose bands it folds together."]}, "run_times": {"relaxation_and_ground_state": ["The learned potential PET-OMat, first guess at the structure, which DFT may not use (16 atoms): 11 s on 4 vCPUs (AMD EPYC).", "Our DFT code, r²SCAN single point, 2 runs (16 atoms): 11 s (3×3×3 k-mesh, spin-polarised) and 17 s (5×5×5 k-mesh) on 4 vCPUs (Intel Xeon).", "Our DFT code, r²SCAN relaxation (16 atoms, 3×3×3 k-mesh, 6 steps): 28 s on 4 vCPUs (Intel Xeon).", "Our DFT code, r²SCAN single point with band energies, 4 runs (16 atoms, 3×3×3 k-mesh): from 9 s to 21 s (both of those: bands at 15 k-points) on 4 vCPUs (Intel Xeon), summing to 67 s.", "Together these used 8.9 vCPU-minutes."]}}